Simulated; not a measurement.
{"formula": "Cd2ZnSnF8", "space_group": "Cmmm", "property": "relaxed structure and formation energy", "method": {"name": "r²SCAN", "program": "dft", "known_error": "On oxides and halides in our tests, it missed measured formation enthalpies by 0.07 eV per atom and volumes by 1% on average. Its competing phases and elements may have used any of our builds. Put on one zero, their energies agreed within 0.13 meV per atom in nine of ten, but about one magnetic run in fifty ended in another state."}, "notes": ["A learned potential took the relaxation's first steps, and DFT finished it. No distortion of lower symmetry was looked for, except any that an order of spins or orbitals brings, so the crystal may be unstable against one.", "The values with spin–orbit coupling rest on a further run, with no atom moved. All the others leave it out.", "The hull is built from a list of measured and predicted phases of these elements, in the same method. Most of those were relaxed by a learned potential and then loosely by DFT, which in a few left the potential's cell as it was.", "A label such as F1 counts that element's sites, in the structure's order.", "The formation energy is relative to hcp Cd, hcp Zn, grey Sn and F₂ molecules.", "Our list of phases has no other structure of this formula, so none was compared.", "The gap of a halide in r²SCAN is typically 25 to 35% too narrow, by our tests."], "values": {"formation_energy_eV_per_atom": -2.422, "energy_above_hull_meV_per_atom": 74, "cohesive_energy_eV_per_atom": 3.58, "band_gap_eV": 2.97, "gap_is_direct": false, "least_direct_gap_eV": 3.18, "density_g_per_cm3": 5.18, "volume_Å3_per_atom": 14.98, "magnetic_order": "none", "formation_energy_with_spin_orbit_eV_per_atom": -2.417, "band_gap_with_spin_orbit_eV": 2.95, "least_direct_gap_with_spin_orbit_eV": 3.17, "dimensions_of_bonding": 3, "is_polar": false, "nearest_neighbours_Å": {"Zn–F": 2.04, "Cd–F": 2.22, "Sn–F": 2.3}, "neighbours": {"Cd": "6 F (2 at 2.22, 2 at 2.25 and 2 at 2.26 Å) [CdF₆ octahedron, angles 70 to 102°]", "Zn": "6 F (4 at 2.04 and 2 at 2.07 Å) [ZnF₆ octahedron, angles 83 to 97°]", "Sn": "6 F (2 at 2.30 and 4 at 2.39 Å) [SnF₆ octahedron, angles 69 to 111°]", "F1": "1 Zn at 2.07 Å and 2 Cd at 2.25 Å", "F2": "2 Cd at 2.26 Å and 1 Sn at 2.30 Å", "F3": "1 Zn at 2.04 Å, 1 Cd at 2.22 Å and 1 Sn at 2.39 Å"}, "shortest_distances_of_other_pairs_Å": {"Cd–Cd": 3.3, "Zn–Sn": 3.5, "Cd–Zn": 3.93}, "lowest_mixture_of_other_formulas": [{"formula": "CdF2", "space_group": "Fm-3m", "share_of_atoms": 0.375, "formation_energy_eV_per_atom": -2.495, "structure_is_from": "the Materials Project"}, {"formula": "CdSn2F6", "space_group": "P-1", "share_of_atoms": 0.375, "formation_energy_eV_per_atom": -2.435, "structure_is_by_analogy": true}, {"formula": "ZnF2", "space_group": "P4_2/mnm", "share_of_atoms": 0.25, "formation_energy_eV_per_atom": -2.591, "structure_is_from": "the Materials Project"}], "energy_above_that_mixture_meV_per_atom": 74}, "structure": {"cell": {"a": 7.129, "b": 7.2, "c": 7.002}, "sites": [["Cd", "4k", 0, 0, 0.2358], ["Zn", "2b", 0.5, 0, 0], ["Sn", "2c", 0.5, 0, 0.5], ["F", "4i", 0, 0.2125, 0], ["F", "4j", 0, 0.1809, 0.5], ["F", "8o", 0.3107, 0, 0.2178]], "relaxed_in": "r²SCAN", "before_relaxation": {"source": "a calculated one from the Alexandria database", "space_group": "P2/m", "cell": {"a": 5.081, "b": 7.095, "c": 5.233, "beta": 90.47}, "sites": [["Cd", "2i", 0, 0.2366, 0], ["Zn", "1g", 0.5, 0, 0.5], ["Sn", "1h", 0.5, 0.5, 0.5], ["F", "2m", 0.2138, 0, 0.7906], ["F", "2n", 0.185, 0.5, 0.8206], ["F", "4o", 0.3086, 0.2204, 0.314]]}}, "notes_on_the_results": {"notes": ["The crystal's relaxation began in space group P2/m with 12 atoms in the primitive cell, and ended within 0.03 Å of the higher symmetry of space group Cmmm.", "Through its 6 F, Cd shares edges with 2 Cd, and corners with 4 Zn and 4 Sn. Through its 6 F, Zn shares edges with 2 Sn, and corners with 8 Cd. Through its 6 F, Sn shares edges with 2 Zn, and corners with 8 Cd.", "No moments survive from a start with parallel spins.", "The band gap is indirect, from a point near k = (0.07, 0.62, 0.5) to the zone-boundary point k = (0.5, 0.5, 0). The least direct gap lies at the zone-boundary point k = (0.5, 0.5, 0). Here k is in the reciprocal axes of the conventional cell."]}, "run_times": {"relaxation_and_ground_state": ["The learned potential PET-MAD, first guess at the structure, which DFT may not use (12 atoms): 17 s on 4 vCPUs (AMD EPYC).", "r²SCAN single point, 2 runs (12 atoms): 12 s (36 k-points) and 21 s (60 k-points, spin-polarised) on 4 vCPUs (Intel Xeon).", "r²SCAN relaxation (12 atoms, 60 k-points, 9 steps): 38 s on 4 vCPUs (Intel Xeon).", "r²SCAN relaxation (12 atoms, 216 k-points, 2 steps): 14 s on 16 vCPUs (Intel Xeon).", "r²SCAN single point with band energies (12 atoms, 60 k-points, bands at 124 k-points): 8 s on 16 vCPUs (Intel Xeon).", "r²SCAN single point with band energies, 2 runs (12 atoms, 60 k-points): 13 s (bands at 10 k-points) and 27 s (bands at 67 k-points) on 4 vCPUs (Intel Xeon).", "r²SCAN+SOC single point with band energies (12 atoms, 36 k-points, bands at 11 k-points): 14 s on 16 vCPUs (Intel Xeon).", "Together these used 18 vCPU-minutes."]}}